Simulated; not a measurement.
{"formula": "LiNO3·3H2O", "space_group": "Cmcm", "property": "relaxed structure and formation energy", "method": {"name": "r²SCAN+rVV10", "program": "dft", "known_error": "On molecular and organic crystals with hydrogen in our tests, none with a Hubbard U, it put 14 formation energies 0.1 eV per atom below their measured enthalpies, and made volumes 5% too small, on average. Its competing phases and elements may have used one too. Put on one zero, their energies agreed within 0.13 meV per atom in nine of ten, but about one magnetic run in fifty ended in another state."}, "notes": ["The hull is built from a list of measured and predicted phases of these elements, in the same method. Most of those were relaxed by a learned potential and then loosely by DFT, which in a few left the potential's cell as it was.", "The formation energy leaves out zero-point energy, which matters with so much hydrogen.", "A label such as H1 counts that element's sites, in the structure's order.", "The formation energy is relative to bcc Li, N₂ molecules, H₂ molecules and O₂ molecules.", "Our list of phases has no other structure of this formula, so none was compared.", "The gap in r²SCAN+rVV10 is typically 20 to 30% too narrow, by our tests."], "values": {"formation_energy_eV_per_atom": -1.073, "energy_above_hull_meV_per_atom": 1, "cohesive_energy_eV_per_atom": 3.75, "band_gap_eV": 3.94, "gap_is_direct": false, "least_direct_gap_eV": 4.06, "density_g_per_cm3": 1.69, "volume_Å3_per_atom": 8.64, "magnetic_order": "none", "dimensions_of_bonding": 1, "is_polar": false, "nearest_neighbours_Å": {"H–O": 0.97, "N–O": 1.25, "Li–O": 2.05}, "neighbours": {"Li": "6 O (4 at 2.05 and 2 at 2.15 Å) [LiO₆ octahedron, angles 86 to 94°]", "N": "3 O (2 at 1.25 and 1 at 1.27 Å)", "H1": "1 O at 0.97 Å, facing 1 O at 2.05 Å (O–H···O 160°)", "H2 and H3": "1 O at 0.97 to 0.98 Å, facing 1 O at 1.81 to 1.83 Å (O–H···O 166 to 179°)", "O1": "1 N at 1.27 Å", "O2": "2 H at 0.97 Å (105° apart)", "O3": "1 N at 1.25 Å and 1 Li at 2.15 Å", "O4": "2 H at 0.97 and 0.98 Å (106° apart) and 2 Li at 2.05 Å (Li–O–Li 93°)"}, "shortest_distances_of_other_pairs_Å": {"Li–Li": 2.97}, "lowest_mixture_of_other_formulas": [{"formula": "H2O", "space_group": "R-3", "share_of_atoms": 0.643, "formation_energy_eV_per_atom": -1.067, "structure_is_from": "the Materials Project"}, {"formula": "LiNO3", "space_group": "R-3c", "share_of_atoms": 0.357, "formation_energy_eV_per_atom": -1.086, "structure_is_from": "the Materials Project"}], "energy_above_that_mixture_meV_per_atom": 1}, "measured": ["Measured at an unlisted temperature: a = 6.802 Å, b = 12.713 Å and c = 5.999 Å (Hermansson et al., Acta Crystallographica B 33, 2857, 1977; COD 2106337). The relaxed volume is 6.7% smaller. In the measured cell, the relaxed fractional coordinates put every atom but H within 0.13 Å of its measured place, and every H within 0.32 Å. A measured place of H is often rough, above all where it was found with X-rays, which hardly see H and put it too near the atom that it is bonded to.", "Measured: density 1.6 g/cm³.", "Measured: density 1550 kg/m³, or 1.55 g/cm³.", "Measured: formation enthalpy -1375 kJ/mol for LiNO3(H2O)3 (298 K).", "Measured: formation enthalpy -1375 kJ/mol for LiNO3(H2O)3, or -1.018 eV/atom (298 K).", "Measured: volume 9.26 Å³/atom (diffraction)."], "structure": {"cell": {"a": 6.492, "b": 12.566, "c": 5.933}, "sites": [["Li", "4a", 0, 0, 0], ["N", "4c", 0, 0.2161, 0.25], ["H", "8f", 0, 0.3056, 0.6195], ["H", "8g", 0.186, 0.5408, 0.25], ["H", "8g", 0.2041, 0.4171, 0.25], ["O", "4c", 0, 0.3168, 0.25], ["O", "4c", 0, 0.6476, 0.25], ["O", "8f", 0, 0.1684, 0.066], ["O", "8g", 0.2152, 0.982, 0.25]], "relaxed_in": "r²SCAN+rVV10", "before_relaxation": {"source": "a measured one from the Crystallography Open Database", "space_group": "Cmcm", "cell": {"a": 6.802, "b": 12.713, "c": 5.999}, "sites": [["Li", "4a", 0, 0, 0], ["N", "4c", 0, 0.2174, 0.25], ["H", "8f", 0, 0.327, 0.644], ["H", "8g", 0.22, 0.524, 0.25], ["H", "8g", 0.233, 0.427, 0.25], ["O", "4c", 0, 0.3166, 0.25], ["O", "4c", 0, 0.6376, 0.25], ["O", "8f", 0, 0.1703, 0.07], ["O", "8g", 0.2085, 0.9783, 0.25]]}}, "notes_on_the_results": {"notes": ["DFT reaches this structure both by itself and after a learned potential has taken the relaxation's first steps. No distortion of lower symmetry was looked for, except any that an order of spins or orbitals brings, so the crystal may be unstable against one.", "Its volume ends 7% smaller than in the measured structure from which it began. The calculation leaves out thermal and zero-point expansion.", "Through its 6 O, Li shares edges with 2 Li, and corners with 2 N. Through its 3 O, N shares corners with 2 Li.", "The strongest bonds, judged by their lengths, form chains and separate H₂O groups, and the shortest contact between those is H–O at 1.81 Å. Between atoms other than H it is O–O at 2.78 Å.", "No moments survive from a start with parallel spins.", "The band gap is indirect, from Γ to the zone-boundary point k = (0, 1, 0). The least direct gap lies at a point near k = (0, 0.83, 0). Here k is in the reciprocal axes of the conventional cell."]}, "run_times": {"relaxation_and_ground_state": ["r²SCAN+rVV10 single point (28 atoms, 48 k-points, spin-polarised): 6 s on 16 vCPUs (AMD EPYC).", "r²SCAN+rVV10 single point (28 atoms, 36 k-points, spin-polarised): 20 s on 4 vCPUs (AMD EPYC).", "r²SCAN+rVV10 relaxation, 4 runs (28 atoms): from 6 s (36 k-points, 6 steps) to 15 s (48 k-points, 9 steps) on 16 vCPUs (AMD EPYC), summing to 40 s.", "r²SCAN+rVV10 single point with band energies (28 atoms, 48 k-points, bands at 63 k-points): 6 s on 16 vCPUs (AMD EPYC).", "r²SCAN+rVV10 single point with band energies (28 atoms, 48 k-points, bands at 8 k-points): 9 s on 4 vCPUs (AMD EPYC).", "Together these used 16 vCPU-minutes."]}}